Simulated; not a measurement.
{"formula": "PbVO2(SeO3)F", "space_group": "Pbca", "property": "relaxed structure and ground state", "method": {"name": "vdW-DF3-opt2", "program": "VASP 6.6.1", "in_general": "The crystal is relaxed with density functional theory in VASP, a plane-wave PAW code, using vdW-DF3-opt2, a nonlocal van der Waals functional, with spin. DFT starts from a learned potential's guess (PET-MAD or PET-OMat) where that lies near the starting structure, and from the starting structure too where the guess goes far. A few collinear magnetic orders are tried wherever a moment survives, and the relaxation keeps the starting symmetry unless such an order lowers it. All this is at 0 K, for perfectly ordered crystals, without zero-point energy, spin–orbit coupling or a Hubbard U. VASP gives the energies, forces and stresses, and our own optimiser moves the atoms and the cell, with the stress corrected for the finite cutoff.", "caveats": ["Spin–orbit coupling, which is left out, may narrow this gap. In our tests on 186 insulators with lead, pooled over methods from PBE and r²SCAN to hybrids and G₀W₀, it took 0.3 eV off the gap in the median, and up to 1.4."]}, "values": {"volume_Å3_per_atom": 14.37, "density_g_per_cm3": 5.6, "formation_energy_eV_per_atom": -1.845, "band_gap_eV": 2.65, "least_direct_gap_eV": 2.66, "magnetic_order": "none"}, "structure": {"cell": {"a": 8.145, "b": 12.936, "c": 9.82}, "sites": [["Pb", "8c", 0.1436, 0.1768, 0.2378], ["V", "8c", 0.0827, 0.5966, 0.9488], ["Se", "8c", 0.1705, 0.5895, 0.554], ["O", "8c", 0.0451, 0.0177, 0.3734], ["O", "8c", 0.1299, 0.6082, 0.3868], ["O", "8c", 0.1373, 0.1532, 0.5684], ["O", "8c", 0.1793, 0.6663, 0.8354], ["O", "8c", 0.2307, 0.0423, 0.0561], ["F", "8c", 0.0976, 0.7053, 0.0974]], "relaxed_in": "vdW-DF3-opt2", "starting_structure": "a measured one from the Crystallography Open Database", "before_relaxation": {"space_group": "Pbca", "cell": {"a": 8.147, "b": 13.026, "c": 9.812}, "sites": [["Pb", "8c", 0.142, 0.1733, 0.2343], ["V", "8c", 0.0827, 0.5972, 0.9502], ["Se", "8c", 0.1724, 0.5891, 0.55], ["O", "8c", 0.0449, 0.0155, 0.3717], ["O", "8c", 0.1336, 0.6076, 0.3845], ["O", "8c", 0.1411, 0.152, 0.5681], ["O", "8c", 0.1766, 0.6664, 0.8364], ["O", "8c", 0.2279, 0.04, 0.054], ["F", "8c", 0.0977, 0.7014, 0.0997]]}}, "measured": ["Measured at an unlisted temperature: a = 8.147 Å, b = 13.026 Å and c = 9.812 Å (Cao et al., Inorganic Chemistry, 2014; COD 4340647). The relaxed volume is 0.6% smaller. In the measured cell, the relaxed fractional coordinates put every atom within 0.06 Å of its measured place."], "notes_on_the_results": {"notes": ["Relaxed PbVO₂(SeO₃)F: space group Pbca, 72 atoms in the primitive cell, 14.37 Å³ per atom, 5.60 g/cm³", "Neighbours: Pb has 6 O at 2.52 to 2.76 Å and 2 F at 2.55 and 2.57 Å [1 more O at 3.26 Å]. V has 5 O (2 at 1.63 to 1.68, 2 at 1.94 to 1.98 and 1 at 2.27 Å, the nearest two 106° apart) and 1 F at 2.03 Å [VO₅F octahedron, uneven bonds, angles 77 to 106°]. Se has 3 O (1 at 1.69 and 2 at 1.77 Å) [SeO₃ trigonal pyramid]. O1 has 2 V at 1.68 and 2.27 Å (98° apart) and 1 Pb at 2.58 Å. O2 has 1 Se at 1.69 Å and 2 Pb at 2.52 and 2.69 Å. O3 and O5 have 1 Se at 1.77 Å, 1 V at 1.94 to 1.98 Å (Se–O–V 123 to 129°) and 1 Pb at 2.59 to 2.76 Å. O4 has 1 V at 1.63 Å and 1 Pb at 2.67 Å (V–O–Pb 158°). F has 1 V at 2.03 Å and 2 Pb at 2.55 and 2.57 Å. The shortest V–V distance is 3.01 Å and Pb–V 3.73 Å.", "Formation energy: −1.845 eV per atom, from fcc Pb (space group Fm-3m), bcc V (space group Im-3m), trigonal Se (space group P3_121), O₂ molecules and F₂ molecules.", "Magnetism: no moments survive from a start with parallel spins.", "Band gap (vdW-DF3-opt2): 2.65 eV, indirect, from Γ to a point near k = (0, 0, 0.39). At their nearest, the two edges' k-points lie 0.25 Å⁻¹ apart. The least direct gap is 2.66 eV, at Γ. Spin–orbit coupling, which is left out, may narrow this gap. In our tests on 186 insulators with lead, pooled over methods from PBE and r²SCAN to hybrids and G₀W₀, it took 0.3 eV off the gap in the median, and up to 1.4. Here k is in the reciprocal axes of the conventional cell."]}, "run_times": {"this_calculation": ["The learned potential PET-OMat, first guess at the structure, which DFT may not use (72 atoms): 13 s on 4 vCPUs (Intel Xeon).", "VASP, vdW-DF3-opt2 single point (72 atoms, 8 k-points, spin-polarised, light settings): 24 min on 32 vCPUs (Intel Xeon).", "The learned potential PET-OMat, finite-difference Hessian to precondition DFT's relaxation, 2 runs (72 atoms): 15 to 18 s each on 4 vCPUs.", "VASP, vdW-DF3-opt2 relaxation, 2 runs (72 atoms): 67 min (24 k-points, 3 steps) and 76 min (8 k-points, 5 steps) on 32 vCPUs.", "VASP, vdW-DF3-opt2 single point with band energies (72 atoms, 12 k-points, bands at 63 k-points): 86 min on 32 vCPUs (AMD EPYC).", "Together these used 135 vCPU-hours."]}}